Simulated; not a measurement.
{"formula": "MgCuAl", "space_group": "Imma", "property": "Bader charges", "method": {"name": "r²SCAN, with Bader's analysis of the density", "program": "our DFT code", "known_error": "In our tests on over 100 crystals, our DFT code's and VASP's mean charges of an element differed by 0.01 e in the median, and by about 0.3 e at most, in perchlorates, where our DFT code's match a calculation with all the electrons."}, "notes": ["A Bader charge is not an oxidation state: in a salt it's usually smaller, and in an alloy it also counts how the atoms share the space.", "Our own script averages the atoms' charges, and gives any maximum of the density on a bond between two like atoms of a non-metal or metalloid to those atoms.", "Electrons between the atoms, as in an electride, count as an atom's unless the density has a maximum there."], "values": {"mean_charges_e": {"Mg": 1.57, "Cu": -1.68, "Al": 0.11}, "mean_basin_volumes_Å3": {"Mg": 6.2, "Cu": 23.1, "Al": 17.4}}, "structure": {"cell": {"a": 5.126, "b": 5.21, "c": 6.992}, "sites": [["Mg", "4e", 0, 0.25, 0.6184], ["Cu", "4c", 0.25, 0.25, 0.25], ["Al", "4a", 0, 0, 0]], "relaxed_in": "r²SCAN", "starting_structure": "a calculated one from the Open Quantum Materials Database"}, "ground_state": {"method": "r²SCAN", "program": "our DFT code", "energy_above_hull_meV_per_atom": 9, "magnetic_order": "none"}, "notes_on_the_results": {"notes": ["The remaining notes are on the crystal's structure and ground state.", "The crystal lies 9 meV per atom above another structure of this formula, one from our own calculations in space group Cmcm."]}, "run_times": {"this_property": ["Our DFT code, r²SCAN single point with Bader charges (6 atoms, 10×10×10 k-mesh): 18 s on 4 vCPUs (AMD EPYC)."]}}